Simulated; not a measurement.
{"formula": "ScIn4Cl7", "space_group": "C2/m", "property": "spin–orbit splittings at the band edges", "method": {"name": "r²SCAN with spin–orbit coupling", "program": "dft", "known_error": "In our tests on 11 semiconductors with no atom heavier than tellurium, r²SCAN's split-off energies were typically 5% under the measured ones (in Carrier and Wei, arXiv:cond-mat/0403409), while its gaps are usually too narrow, and its spin splittings have had only one test against measurement (Sakano et al., arXiv:1205.3005)."}, "notes": ["The bands, and so the gap, were made self-consistent with spin–orbit coupling, with no atom moved.", "The crystal has an inversion, which with time reversal keeps every level twofold, so no band's spins are split.", "Coordinates of k are in the reciprocal axes of the conventional cell.", "The remaining notes are on the crystal's structure and ground state.", "The gap of a halide in r²SCAN+rVV10 is typically 25 to 35% too narrow, by our tests."], "values": {"r²SCAN_gap_without_the_coupling_eV": 1.76, "r²SCAN_gap_with_the_coupling_eV": 1.76, "valence_top_at": "near k = (0.17, 0.44, −0.11)", "conduction_bottom_at": "Γ", "valence_spin_splitting_meV": 0, "valence_spin_splitting_coefficient_α_eV_Å": 0, "conduction_spin_splitting_meV": 0, "conduction_spin_splitting_coefficient_α_eV_Å": 0}, "structure": {"cell": {"a": 19.827, "b": 5.031, "c": 7.133, "beta": 105.82}, "sites": [["Sc", "2a", 0, 0, 0], ["In", "4i", 0.3075, 0, 0.7732], ["In", "4i", 0.4195, 0, 0.3696], ["Cl", "2b", 0, 0.5, 0], ["Cl", "4i", 0.0761, 0, 0.3369], ["Cl", "4i", 0.1083, 0, 0.8878], ["Cl", "4i", 0.2769, 0, 0.3449]], "relaxed_in": "r²SCAN+rVV10", "starting_structure": "a calculated one from the Alexandria database"}, "ground_state": {"method": "r²SCAN+rVV10", "program": "dft", "energy_above_hull_meV_per_atom": 32, "magnetic_order": "none"}, "notes_on_the_results": {"notes": ["Without the coupling, neither edge is a threefold level that lies clear of the other bands, so no split-off energy is given."]}, "run_times": {"this_property": ["r²SCAN single point, 2 runs (12 atoms): 6 s (36 k-points) and 12 s (120 k-points) on 4 vCPUs (AMD EPYC).", "r²SCAN single point with band energies, 2 runs (12 atoms, 36 k-points): 6 s (bands at 77 k-points) and 7 s (bands at 47 k-points) on 16 vCPUs (AMD EPYC).", "r²SCAN single point with band energies (12 atoms, 36 k-points, bands at 17 k-points): 7 s on 4 vCPUs (AMD EPYC).", "r²SCAN+SOC single point with band energies (12 atoms, 36 k-points, with a search for the band edges over many further k-points): 12 s on 16 vCPUs (Intel Xeon).", "Together these used 8.3 vCPU-minutes."]}}